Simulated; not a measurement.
{"material": "PtBi on 6H-SiC(000-1)", "family": "contacts to silicon carbide", "design": {"semiconductor": "6H-SiC", "face": "(000-1)", "contact": "PtBi"}, "name": "PtBi on 6H-SiC(000-1)", "semiconductor": "6H-SiC", "semiconductor_face": "(000-1)", "contact": "PtBi", "contact_structure": "relaxed from COD 9008911", "contact_space_group": "P6_3/mmc", "spin": "none, so any magnetic order is left out", "terminating_element": null, "segregated_element": null, "method": "Periodic cells of alternating semiconductor and contact, each with two interfaces and its own orientation of the contact, which takes the strain. The learned potential PET-MAD chose each cell's endings and arrangement. Our DFT code then relaxed all but the semiconductor's middle in r²SCAN (PAW, 480 eV). A barrier joins r²SCAN's Fermi level to the bulk's HSE06 band edges through the electrostatic potential in that middle, with spin–orbit coupling in the valence edge. It is the named face's, and the interface energy is the mean of that face's and the opposite one's. The interface energy is against the bulk semiconductor and the strained contact, whose strain energy is the learned potential's, at the chemical potentials given, which are in the middle of any range that is left free, and against the pure element for any added atoms. That with no reservoir has each cell at the potentials that favour it least, of those that the two crystals allow. A relaxation has settled once its forces are under 0.12 eV/Å and the next step promises under 0.03 eV, or once they are under 0.35 eV/Å and two steps have gained under 0.03 eV.", "check_against_measurements": {"summary": "This method failed its comparison with measurements on such contacts. Against 8 published barriers of cleanly laid or reacted contacts on bare 6H-SiC, it was 0.39 eV off (root mean square), and 0.18 eV too high on average. Seven more, on oxygen-covered 3C-SiC, were 0.71 eV too low. Over all 15, the difference between two contacts was 0.51 eV off, which is worse than the 0.41 eV of predicting none, and had the right sign in only 12 of 23 pairs that differ by 0.2 eV or more. Most compounds, and interface energies, are unchecked. The calculated gaps are 0.11 to 0.14 eV under the measured ones in Hara's thesis (Kyoto University). So these values are this method's, and aren't known to be a real contact's.", "properties": {}}, "notes": ["on this polar face the barrier is rough, as the potential's slope in the semiconductor's middle is followed in a straight line to the face", "every interface is clean and at 0 K; the search lets the outer 3 to 4 Å of each crystal mix, which for a reactive metal can take up most or all of the contact, as that may be only 11 Å thick", "the search is short and can miss the lowest arrangement, and the barriers have no image lowering or band bending", "the k-mesh is shifted to leave out the zone's centre, so states at a band's very edge aren't sampled; a negative barrier means that the Fermi level lies in the band, and its size is rough", "VASP supplied the band edges' small steps from the k-mesh to the true extrema, and the spin–orbit shift", "the search could add or remove outer atoms, so the element that meets the contact needn't be the one that usually ends this face"], "electron_barrier_eV": 1.12, "hole_barrier_eV": 1.79, "hse06_band_gap_eV": 2.91, "interface_energy_J_per_m2": 0.78, "interface_energy_with_no_reservoir_J_per_m2": 1.3, "values_are": "means over the cells", "cells_without_a_result": 0, "barrier_standard_error_eV": 0.16, "barrier_standard_error_is": "from the 0.27 eV by which such a contact's cells usually scatter", "chemical_potentials_against_the_elements_eV": {"Si": -0.36, "C": -0.36, "Pt": -0.28, "Bi": -0.28}, "cells": [{"contact_face": "(10-10)", "contact_strains_percent": [5.4, -4.0], "area_angstrom2": 49.2, "formula": "C48Bi12Pt18Si53", "electron_barrier_eV": 1.17, "hole_barrier_eV": 1.74, "interface_energy_J_per_m2": 0.82, "rough_electron_barrier_at_the_opposite_face_eV": 1.36, "k_mesh": [6, 4, 1], "largest_force_eV_per_angstrom": 0.082, "relaxation_settled": true, "thickest_mixed_layer_angstrom": 0.0, "contact_atoms": 30, "contact_atoms_over_3.6_angstrom_from_the_semiconductors": 17, "structure_from_the_learned_potential": {"lattice_angstrom": [[4.615, 2.664, 0.0], [-4.615, 7.993, 0.0], [-1.654, 1.247, 35.354]], "species": ["Bi", "Bi", "Bi", "Bi", "Pt", "Pt", "Pt", "Pt", "Pt", "Si", "Si", "Si", "Si", "Si", "Si", "C", "C", "C", "C", "C", "C", "Si", "Si", "Si", "Si", "Si", "Si", "C", "C", "C", "C", "C", "C", "Si", "Si", "Si", "Si", "Si", "Si", "C", "C", "C", "C", "C", "C", "Si", "Si", "Si", "Si", "Si", "Si", "C", "C", "C", "C", "C", "C", "Si", "Si", "Si", "Si", "Si", "Si", "C", "C", "C", "C", "C", "C", "Si", "Si", "Si", "Si", "Si", "Si", "C", "C", "C", "C", "C", "C", "Si", "Si", "Si", "Si", "Si", "Si", "C", "C", "C", "C", "C", "C", "Si", "Si", "Si", "Si", "Si", "Si", "C", "C", "C", "C", "C", "C", "Si", "Si", "Si", "Si", "Si", "Pt", "Pt", "Pt", "Pt", "Pt", "Bi", "Bi", "Bi", "Bi", "Pt", "Pt", "Pt", "Pt", "Bi", "Bi", "Bi", "Bi", "Pt", "Pt", "Pt", "Pt"], "cartesian_positions_angstrom": [[-2.712, 8.886, -15.261], [-0.365, 4.944, -15.212], [3.08, 4.25, -13.842], [0.78, 8.248, -13.719], [-1.491, 9.603, -12.737], [-1.578, 4.259, -12.664], [-3.692, 8.122, -12.563], [0.745, 2.885, -12.448], [0.659, 5.687, -12.432], [-3.11, 7.168, -10.456], [0.036, 7.001, -10.444], [-1.523, 9.758, -10.432], [1.466, 4.439, -10.419], [0.062, 1.812, -10.403], [-1.562, 4.419, -10.359], [3.086, 3.577, -9.863], [0.016, 8.833, -9.839], [-1.57, 6.233, -9.825], [1.558, 0.913, -9.713], [1.544, 6.193, -9.678], [-0.024, 3.566, -9.683], [0.008, 8.865, -7.913], [3.078, 3.564, -7.913], [-1.545, 6.228, -7.897], [1.546, 0.897, -7.851], [1.538, 6.209, -7.822], [-0.006, 3.556, -7.825], [-0.005, 10.651, -7.282], [-1.53, 7.995, -7.258], [-3.073, 5.335, -7.253], [1.549, 2.677, -7.245], [-0.016, 5.339, -7.233], [3.078, 5.317, -7.227], [-3.075, 5.335, -5.354], [-1.532, 7.994, -5.358], [-1.537, 2.657, -5.341], [-0.008, 5.334, -5.343], [-0.003, -0.003, -5.368], [1.546, 2.669, -5.35], [0.001, 8.884, -4.722], [1.538, 0.887, -4.73], [1.538, 6.219, -4.72], [-1.542, 6.222, -4.715], [3.082, 3.549, -4.714], [0.002, 3.553, -4.718], [0.0, 8.882, -2.831], [1.538, 0.888, -2.831], [1.538, 6.217, -2.831], [-1.538, 6.217, -2.831], [3.077, 3.553, -2.831], [0.0, 3.553, -2.831], [-1.538, 9.77, -2.204], [0.0, 1.776, -2.204], [0.0, 7.105, -2.204], [-3.077, 7.105, -2.204], [1.538, 4.441, -2.204], [-1.538, 4.441, -2.204], [-1.538, 9.77, -0.317], [0.0, 1.776, -0.317], [0.0, 7.105, -0.317], [-3.077, 7.105, -0.317], [1.538, 4.441, -0.317], [-1.538, 4.441, -0.317], [-3.077, 5.329, 0.307], [-1.538, 7.993, 0.307], [-1.538, 2.664, 0.307], [0.0, 5.329, 0.307], [0.0, 0.0, 0.307], [1.538, 2.664, 0.307], [-3.077, 5.329, 2.2], [-1.538, 7.993, 2.2], [-1.538, 2.664, 2.2], [0.0, 5.329, 2.2], [0.0, 0.0, 2.2], [1.538, 2.664, 2.2], [-1.538, 9.77, 2.831], [0.0, 1.776, 2.831], [0.0, 7.105, 2.831], [-3.077, 7.105, 2.831], [1.538, 4.441, 2.831], [-1.538, 4.441, 2.831], [-1.533, 9.767, 4.708], [0.001, 1.777, 4.711], [0.003, 7.106, 4.724], [-3.08, 7.1, 4.713], [1.536, 4.44, 4.722], [-1.542, 4.435, 4.723], [-0.002, 8.881, 5.363], [1.542, 0.886, 5.315], [1.535, 6.211, 5.38], [-1.534, 6.212, 5.342], [3.078, 3.551, 5.33], [-0.004, 3.555, 5.367], [-3.095, 8.86, 7.183], [-1.539, 6.22, 7.219], [3.099, 3.531, 7.209], [-0.003, 3.547, 7.26], [1.538, 6.208, 7.283], [-0.012, 8.9, 7.272], [1.559, 2.648, 7.81], [-3.074, 5.331, 7.852], [0.005, 0.011, 7.846], [-1.558, 7.995, 7.84], [3.077, 5.294, 7.873], [-0.014, 5.33, 7.928], [1.48, 2.417, 9.647], [-2.946, 5.638, 9.693], [-1.886, 7.799, 9.684], [3.238, 4.961, 9.72], [-0.109, 5.412, 9.831], [0.179, 0.474, 9.988], [0.02, 7.428, 11.018], [1.457, 4.246, 11.071], [-1.647, 4.176, 11.111], [-1.788, 9.517, 11.313], [0.17, 2.103, 12.63], [-2.324, 6.476, 12.815], [1.479, 5.532, 13.828], [-0.907, 9.549, 14.005], [1.48, 8.127, 15.312], [3.714, 4.206, 15.24], [-0.836, 6.859, 15.152], [1.421, 2.849, 15.185], [-0.849, 4.198, 16.372], [-3.18, 8.169, 16.442], [0.281, 7.499, 17.779], [2.563, 3.502, 17.744], [0.271, 10.144, 19.002], [2.584, 6.165, 18.93], [-2.036, 8.847, 18.967], [0.263, 4.847, 18.935]]}, "structure_relaxed_in_r2scan": {"lattice_angstrom": [[4.615, 2.664, 0.0], [-4.615, 7.993, 0.0], [-1.663, 1.244, 35.383]], "species": ["Bi", "Bi", "Bi", "Bi", "Pt", "Pt", "Pt", "Pt", "Pt", "Si", "Si", "Si", "Si", "Si", "Si", "C", "C", "C", "C", "C", "C", "Si", "Si", "Si", "Si", "Si", "Si", "C", "C", "C", "C", "C", "C", "Si", "Si", "Si", "Si", "Si", "Si", "C", "C", "C", "C", "C", "C", "Si", "Si", "Si", "Si", "Si", "Si", "C", "C", "C", "C", "C", "C", "Si", "Si", "Si", "Si", "Si", "Si", "C", "C", "C", "C", "C", "C", "Si", "Si", "Si", "Si", "Si", "Si", "C", "C", "C", "C", "C", "C", "Si", "Si", "Si", "Si", "Si", "Si", "C", "C", "C", "C", "C", "C", "Si", "Si", "Si", "Si", "Si", "Si", "C", "C", "C", "C", "C", "C", "Si", "Si", "Si", "Si", "Si", "Pt", "Pt", "Pt", "Pt", "Pt", "Bi", "Bi", "Bi", "Bi", "Pt", "Pt", "Pt", "Pt", "Bi", "Bi", "Bi", "Bi", "Pt", "Pt", "Pt", "Pt"], "cartesian_positions_angstrom": [[-2.704, 8.886, -15.305], [-0.377, 4.91, -15.26], [3.098, 4.266, -13.864], [0.802, 8.254, -13.701], [-1.51, 9.609, -12.781], [-1.526, 4.284, -12.71], [-3.672, 8.08, -12.566], [0.75, 2.873, -12.378], [0.697, 5.738, -12.404], [-3.109, 7.173, -10.444], [0.032, 7.003, -10.42], [-1.53, 9.759, -10.462], [1.464, 4.428, -10.408], [0.058, 1.83, -10.38], [-1.556, 4.42, -10.382], [3.089, 3.572, -9.861], [0.012, 8.834, -9.846], [-1.574, 6.23, -9.823], [1.56, 0.919, -9.709], [1.556, 6.193, -9.685], [-0.033, 3.574, -9.66], [0.005, 8.862, -7.918], [3.077, 3.561, -7.914], [-1.552, 6.226, -7.897], [1.545, 0.896, -7.853], [1.538, 6.206, -7.829], [-0.01, 3.56, -7.816], [-0.005, 10.648, -7.277], [-1.532, 7.993, -7.254], [-3.078, 5.331, -7.248], [1.547, 2.675, -7.237], [-0.018, 5.342, -7.226], [3.075, 5.315, -7.218], [-3.078, 5.334, -5.354], [-1.536, 7.993, -5.359], [-1.54, 2.656, -5.339], [-0.011, 5.335, -5.342], [-0.005, -0.005, -5.367], [1.545, 2.669, -5.349], [-0.002, 8.882, -4.721], [1.536, 0.887, -4.728], [1.535, 6.219, -4.717], [-1.544, 6.221, -4.713], [3.081, 3.548, -4.711], [-0.0, 3.553, -4.715], [0.0, 8.882, -2.831], [1.538, 0.888, -2.831], [1.538, 6.217, -2.831], [-1.538, 6.217, -2.831], [3.077, 3.553, -2.831], [0.0, 3.553, -2.831], [-1.538, 9.77, -2.204], [0.0, 1.776, -2.204], [0.0, 7.105, -2.204], [-3.077, 7.105, -2.204], [1.538, 4.441, -2.204], [-1.538, 4.441, -2.204], [-1.538, 9.77, -0.317], [0.0, 1.776, -0.317], [0.0, 7.105, -0.317], [-3.077, 7.105, -0.317], [1.538, 4.441, -0.317], [-1.538, 4.441, -0.317], [-3.077, 5.329, 0.307], [-1.538, 7.993, 0.307], [-1.538, 2.664, 0.307], [0.0, 5.329, 0.307], [0.0, 0.0, 0.307], [1.538, 2.664, 0.307], [-3.077, 5.329, 2.2], [-1.538, 7.993, 2.2], [-1.538, 2.664, 2.2], [0.0, 5.329, 2.2], [0.0, 0.0, 2.2], [1.538, 2.664, 2.2], [-1.538, 9.77, 2.831], [0.0, 1.776, 2.831], [0.0, 7.105, 2.831], [-3.077, 7.105, 2.831], [1.538, 4.441, 2.831], [-1.538, 4.441, 2.831], [-1.531, 9.773, 4.712], [0.002, 1.781, 4.714], [0.007, 7.112, 4.725], [-3.079, 7.106, 4.714], [1.538, 4.447, 4.724], [-1.539, 4.44, 4.725], [0.001, 8.888, 5.359], [1.544, 0.891, 5.312], [1.538, 6.219, 5.374], [-1.531, 6.219, 5.334], [3.078, 3.557, 5.327], [0.0, 3.56, 5.363], [-3.086, 8.871, 7.186], [-1.532, 6.232, 7.209], [3.099, 3.543, 7.209], [0.006, 3.554, 7.258], [1.542, 6.222, 7.282], [-0.006, 8.908, 7.273], [1.564, 2.651, 7.811], [-3.064, 5.347, 7.85], [0.011, 0.029, 7.834], [-1.551, 8.002, 7.838], [3.082, 5.309, 7.861], [-0.01, 5.342, 7.917], [1.503, 2.403, 9.647], [-2.914, 5.641, 9.691], [-1.857, 7.822, 9.688], [3.218, 4.997, 9.704], [-0.103, 5.413, 9.813], [0.131, 0.493, 9.965], [0.068, 7.426, 11.023], [1.476, 4.254, 11.04], [-1.606, 4.19, 11.126], [-1.794, 9.498, 11.323], [0.118, 2.148, 12.631], [-2.316, 6.457, 12.825], [1.429, 5.455, 13.898], [-0.94, 9.515, 14.044], [1.448, 8.075, 15.293], [3.706, 4.168, 15.217], [-0.882, 6.821, 15.213], [1.398, 2.814, 15.266], [-0.89, 4.158, 16.398], [-3.211, 8.135, 16.448], [0.274, 7.476, 17.786], [2.565, 3.491, 17.749], [0.236, 10.127, 18.969], [2.563, 6.15, 18.91], [-2.056, 8.812, 18.948], [0.265, 4.823, 18.942]]}}, {"contact_face": "(10-10)", "contact_strains_percent": [-4.0, -6.3], "area_angstrom2": 65.6, "formula": "C64Bi18Pt24Si73", "electron_barrier_eV": 1.19, "hole_barrier_eV": 1.72, "interface_energy_J_per_m2": 0.66, "rough_electron_barrier_at_the_opposite_face_eV": 1.47, "k_mesh": [6, 2, 1], "largest_force_eV_per_angstrom": 0.119, "relaxation_settled": true, "thickest_mixed_layer_angstrom": 0.1, "contact_atoms": 42, "contact_atoms_over_3.6_angstrom_from_the_semiconductors": 25, "structure_from_the_learned_potential": {"lattice_angstrom": [[4.615, 2.664, 0.0], [-6.153, 10.658, 0.0], [-1.36, 6.156, 36.44]], "species": ["Bi", "Bi", "Bi", "Bi", "Bi", "Bi", "Pt", "Pt", "Pt", "Pt", "Pt", "Pt", "Si", "Si", "Si", "Si", "Si", "Si", "Si", "Si", "Si", "Si", "C", "C", "C", "C", "C", "C", "C", "C", "Si", "Si", "Si", "Si", "Si", "Si", "Si", "Si", "C", "C", "C", "C", "C", "C", "C", "C", "Si", "Si", "Si", "Si", "Si", "Si", "Si", "Si", "C", "C", "C", "C", "C", "C", "C", "C", "Si", "Si", "Si", "Si", "Si", "Si", "Si", "Si", "C", "C", "C", "C", "C", "C", "C", "C", "Si", "Si", "Si", "Si", "Si", "Si", "Si", "Si", "C", "C", "C", "C", "C", "C", "C", "C", "Si", "Si", "Si", "Si", "Si", "Si", "Si", "Si", "C", "C", "C", "C", "C", "C", "C", "C", "Si", "Si", "Si", "Si", "Si", "Si", "Si", "Si", "C", "C", "C", "C", "C", "C", "C", "C", "Si", "Si", "Si", "Si", "Si", "Si", "Si", "Si", "C", "C", "C", "C", "C", "C", "C", "C", "Si", "Si", "Si", "Si", "Si", "Si", "Si", "Pt", "Pt", "Pt", "Pt", "Pt", "Pt", "Bi", "Bi", "Bi", "Bi", "Bi", "Bi", "Pt", "Pt", "Pt", "Pt", "Pt", "Pt", "Bi", "Bi", "Bi", "Bi", "Bi", "Bi", "Pt", "Pt", "Pt", "Pt", "Pt", "Pt"], "cartesian_positions_angstrom": [[-1.554, 12.276, -15.674], [2.43, 5.134, -15.56], [0.532, 8.713, -15.538], [1.176, 2.042, -14.411], [-2.74, 9.226, -14.419], [-0.846, 5.536, -13.993], [-3.184, 6.9, -12.811], [1.656, 4.44, -12.801], [-4.904, 10.085, -12.783], [-2.839, 11.837, -12.748], [-0.691, 7.947, -12.695], [-0.735, 3.258, -12.488], [3.852, 3.503, -12.564], [-0.808, 10.4, -12.492], [-0.037, 7.17, -10.496], [-1.507, 4.368, -10.456], [-3.073, 7.085, -10.459], [1.513, 4.429, -10.439], [-4.629, 9.799, -10.42], [-3.072, 12.386, -10.383], [-0.042, 1.796, -10.344], [-1.485, 9.797, -10.324], [1.509, 6.231, -9.848], [-1.526, 6.182, -9.847], [-3.069, 8.893, -9.826], [3.044, 3.532, -9.75], [1.517, 0.906, -9.758], [0.026, 8.889, -9.706], [0.009, 3.553, -9.69], [-1.528, 11.576, -9.691], [-1.531, 6.208, -7.923], [1.53, 6.227, -7.921], [-3.076, 8.882, -7.899], [3.065, 3.548, -7.857], [1.533, 0.894, -7.856], [0.015, 8.881, -7.852], [0.0, 3.557, -7.83], [-1.532, 11.556, -7.831], [-1.54, 7.986, -7.272], [3.061, 5.332, -7.258], [0.003, 5.342, -7.26], [-3.06, 5.324, -7.26], [-3.08, 10.655, -7.249], [-4.604, 7.999, -7.237], [1.537, 2.661, -7.224], [-0.004, 0.012, -7.228], [-4.608, 7.995, -5.347], [-3.076, 10.654, -5.35], [-3.068, 5.326, -5.362], [-1.539, 7.989, -5.365], [-1.547, 2.668, -5.355], [0.001, 5.339, -5.359], [-0.0, 0.005, -5.34], [1.539, 2.665, -5.338], [-1.537, 11.547, -4.719], [1.541, 0.887, -4.713], [0.002, 8.878, -4.728], [-3.072, 8.88, -4.718], [1.537, 6.22, -4.719], [-1.538, 6.218, -4.722], [3.076, 3.557, -4.715], [-0.004, 3.557, -4.724], [-1.538, 11.546, -2.831], [1.538, 0.888, -2.831], [0.0, 8.882, -2.831], [-3.077, 8.882, -2.831], [1.538, 6.217, -2.831], [-1.538, 6.217, -2.831], [3.077, 3.553, -2.831], [0.0, 3.553, -2.831], [-3.077, 12.434, -2.204], [0.0, 1.776, -2.204], [-1.538, 9.77, -2.204], [-4.615, 9.77, -2.204], [0.0, 7.105, -2.204], [-3.077, 7.105, -2.204], [1.538, 4.441, -2.204], [-1.538, 4.441, -2.204], [-3.077, 12.434, -0.317], [0.0, 1.776, -0.317], [-1.538, 9.77, -0.317], [-4.615, 9.77, -0.317], [0.0, 7.105, -0.317], [-3.077, 7.105, -0.317], [1.538, 4.441, -0.317], [-1.538, 4.441, -0.317], [-4.615, 7.993, 0.307], [-3.077, 10.658, 0.307], [-3.077, 5.329, 0.307], [-1.538, 7.993, 0.307], [-1.538, 2.664, 0.307], [0.0, 5.329, 0.307], [0.0, 0.0, 0.307], [1.538, 2.664, 0.307], [-4.615, 7.993, 2.2], [-3.077, 10.658, 2.2], [-3.077, 5.329, 2.2], [-1.538, 7.993, 2.2], [-1.538, 2.664, 2.2], [0.0, 5.329, 2.2], [0.0, 0.0, 2.2], [1.538, 2.664, 2.2], [-3.077, 12.434, 2.831], [0.0, 1.776, 2.831], [-1.538, 9.77, 2.831], [-4.615, 9.77, 2.831], [0.0, 7.105, 2.831], [-3.077, 7.105, 2.831], [1.538, 4.441, 2.831], [-1.538, 4.441, 2.831], [-3.073, 12.427, 4.72], [0.004, 1.771, 4.706], [-1.537, 9.768, 4.738], [-4.615, 9.764, 4.727], [-0.003, 7.109, 4.72], [-3.08, 7.105, 4.727], [1.542, 4.44, 4.693], [-1.54, 4.443, 4.707], [-1.535, 11.544, 5.384], [1.543, 0.879, 5.355], [0.002, 8.882, 5.384], [-3.081, 8.877, 5.371], [1.536, 6.213, 5.319], [-1.542, 6.222, 5.356], [3.074, 3.549, 5.319], [0.006, 3.554, 5.301], [-0.014, 3.54, 7.166], [3.06, 3.567, 7.195], [1.546, 6.19, 7.196], [-4.618, 11.54, 7.246], [-1.542, 6.212, 7.247], [-3.082, 8.877, 7.267], [-1.541, 11.557, 7.293], [0.011, 8.869, 7.293], [-1.533, 2.664, 7.769], [1.531, 2.673, 7.812], [0.008, 5.312, 7.812], [4.581, 2.699, 7.86], [1.553, 7.94, 7.86], [-3.076, 10.65, 7.907], [-1.543, 7.994, 7.907], [-4.614, 7.99, 7.95], [-0.195, 5.123, 9.654], [1.266, 2.589, 9.656], [-0.252, 0.497, 9.677], [-2.778, 4.856, 9.68], [-1.625, 8.254, 9.791], [-2.89, 10.453, 9.793], [-0.058, 10.625, 9.874], [-1.181, 2.873, 9.894], [-0.034, 7.024, 11.028], [3.0, 1.793, 11.027], [-4.863, 10.04, 11.079], [-2.97, 6.749, 11.074], [1.244, 4.269, 11.284], [0.614, 1.696, 12.829], [-1.299, 4.995, 12.82], [-3.37, 8.704, 13.021], [-0.035, 8.206, 13.836], [-2.121, 11.835, 13.824], [1.998, 4.691, 14.008], [-4.589, 8.015, 15.402], [-0.452, 0.822, 15.424], [-2.576, 4.491, 15.431], [-2.231, 9.367, 15.46], [1.836, 2.219, 15.372], [-0.235, 5.784, 15.364], [-2.397, 6.916, 16.802], [-4.419, 10.456, 16.806], [-0.39, 3.299, 16.787], [-1.118, 10.051, 18.042], [2.962, 2.811, 18.05], [0.884, 6.415, 18.017], [-5.507, 9.872, 19.348], [-1.488, 2.634, 19.372], [-3.562, 6.212, 19.343], [-3.134, 11.142, 19.759], [0.808, 3.965, 19.409], [-1.3, 7.608, 19.46]]}, "structure_relaxed_in_r2scan": {"lattice_angstrom": [[4.615, 2.664, 0.0], [-6.153, 10.658, 0.0], [-1.356, 6.158, 36.482]], "species": ["Bi", "Bi", "Bi", "Bi", "Bi", "Bi", "Pt", "Pt", "Pt", "Pt", "Pt", "Pt", "Si", "Si", "Si", "Si", "Si", "Si", "Si", "Si", "Si", "Si", "C", "C", "C", "C", "C", "C", "C", "C", "Si", "Si", "Si", "Si", "Si", "Si", "Si", "Si", "C", "C", "C", "C", "C", "C", "C", "C", "Si", "Si", "Si", "Si", "Si", "Si", "Si", "Si", "C", "C", "C", "C", "C", "C", "C", "C", "Si", "Si", "Si", "Si", "Si", "Si", "Si", "Si", "C", "C", "C", "C", "C", "C", "C", "C", "Si", "Si", "Si", "Si", "Si", "Si", "Si", "Si", "C", "C", "C", "C", "C", "C", "C", "C", "Si", "Si", "Si", "Si", "Si", "Si", "Si", "Si", "C", "C", "C", "C", "C", "C", "C", "C", "Si", "Si", "Si", "Si", "Si", "Si", "Si", "Si", "C", "C", "C", "C", "C", "C", "C", "C", "Si", "Si", "Si", "Si", "Si", "Si", "Si", "Si", "C", "C", "C", "C", "C", "C", "C", "C", "Si", "Si", "Si", "Si", "Si", "Si", "Si", "Pt", "Pt", "Pt", "Pt", "Pt", "Pt", "Bi", "Bi", "Bi", "Bi", "Bi", "Bi", "Pt", "Pt", "Pt", "Pt", "Pt", "Pt", "Bi", "Bi", "Bi", "Bi", "Bi", "Bi", "Pt", "Pt", "Pt", "Pt", "Pt", "Pt"], "cartesian_positions_angstrom": [[-1.562, 12.286, -15.67], [2.408, 5.117, -15.576], [0.559, 8.716, -15.556], [1.177, 2.047, -14.396], [-2.735, 9.23, -14.415], [-0.892, 5.506, -13.985], [-3.177, 6.948, -12.809], [1.667, 4.416, -12.81], [-4.883, 10.03, -12.764], [-2.865, 11.886, -12.735], [-0.581, 7.884, -12.724], [-0.776, 3.281, -12.48], [3.914, 3.524, -12.572], [-0.851, 10.348, -12.494], [-0.034, 7.176, -10.491], [-1.505, 4.365, -10.442], [-3.072, 7.09, -10.454], [1.521, 4.428, -10.44], [-4.621, 9.796, -10.41], [-3.076, 12.392, -10.38], [-0.035, 1.778, -10.344], [-1.496, 9.817, -10.319], [1.508, 6.23, -9.848], [-1.524, 6.183, -9.852], [-3.064, 8.891, -9.817], [3.046, 3.53, -9.743], [1.523, 0.9, -9.748], [0.021, 8.9, -9.709], [0.02, 3.546, -9.697], [-1.528, 11.585, -9.684], [-1.534, 6.203, -7.921], [1.527, 6.226, -7.918], [-3.076, 8.882, -7.895], [3.065, 3.546, -7.857], [1.532, 0.896, -7.852], [0.01, 8.884, -7.858], [0.005, 3.552, -7.837], [-1.536, 11.564, -7.833], [-1.539, 7.983, -7.269], [3.062, 5.333, -7.257], [0.001, 5.337, -7.256], [-3.066, 5.325, -7.256], [-3.079, 10.656, -7.242], [-4.608, 8.0, -7.235], [1.537, 2.662, -7.214], [-0.004, 0.014, -7.218], [-4.61, 7.995, -5.349], [-3.078, 10.654, -5.349], [-3.07, 5.327, -5.361], [-1.54, 7.989, -5.365], [-1.547, 2.667, -5.357], [-0.001, 5.336, -5.359], [-0.002, 0.006, -5.338], [1.539, 2.664, -5.336], [-1.539, 11.547, -4.716], [1.54, 0.887, -4.708], [0.001, 8.878, -4.726], [-3.073, 8.88, -4.716], [1.537, 6.218, -4.719], [-1.538, 6.218, -4.72], [3.075, 3.558, -4.711], [-0.004, 3.556, -4.721], [-1.538, 11.546, -2.831], [1.538, 0.888, -2.831], [0.0, 8.882, -2.831], [-3.077, 8.882, -2.831], [1.538, 6.217, -2.831], [-1.538, 6.217, -2.831], [3.077, 3.553, -2.831], [0.0, 3.553, -2.831], [-3.077, 12.434, -2.204], [0.0, 1.776, -2.204], [-1.538, 9.77, -2.204], [-4.615, 9.77, -2.204], [0.0, 7.105, -2.204], [-3.077, 7.105, -2.204], [1.538, 4.441, -2.204], [-1.538, 4.441, -2.204], [-3.077, 12.434, -0.317], [0.0, 1.776, -0.317], [-1.538, 9.77, -0.317], [-4.615, 9.77, -0.317], [0.0, 7.105, -0.317], [-3.077, 7.105, -0.317], [1.538, 4.441, -0.317], [-1.538, 4.441, -0.317], [-4.615, 7.993, 0.307], [-3.077, 10.658, 0.307], [-3.077, 5.329, 0.307], [-1.538, 7.993, 0.307], [-1.538, 2.664, 0.307], [0.0, 5.329, 0.307], [0.0, 0.0, 0.307], [1.538, 2.664, 0.307], [-4.615, 7.993, 2.2], [-3.077, 10.658, 2.2], [-3.077, 5.329, 2.2], [-1.538, 7.993, 2.2], [-1.538, 2.664, 2.2], [0.0, 5.329, 2.2], [0.0, 0.0, 2.2], [1.538, 2.664, 2.2], [-3.077, 12.434, 2.831], [0.0, 1.776, 2.831], [-1.538, 9.77, 2.831], [-4.615, 9.77, 2.831], [0.0, 7.105, 2.831], [-3.077, 7.105, 2.831], [1.538, 4.441, 2.831], [-1.538, 4.441, 2.831], [-3.076, 12.428, 4.721], [-0.001, 1.771, 4.709], [-1.538, 9.77, 4.737], [-4.619, 9.766, 4.726], [-0.005, 7.109, 4.722], [-3.082, 7.103, 4.726], [1.537, 4.44, 4.696], [-1.543, 4.443, 4.709], [-1.538, 11.547, 5.378], [1.539, 0.882, 5.353], [0.001, 8.882, 5.379], [-3.083, 8.878, 5.356], [1.532, 6.211, 5.315], [-1.543, 6.221, 5.355], [3.069, 3.549, 5.315], [0.001, 3.554, 5.299], [-0.017, 3.542, 7.167], [3.056, 3.563, 7.193], [1.538, 6.191, 7.192], [-4.622, 11.546, 7.247], [-1.542, 6.209, 7.249], [-3.082, 8.878, 7.247], [-1.546, 11.56, 7.289], [0.009, 8.868, 7.29], [-1.539, 2.663, 7.75], [1.523, 2.678, 7.814], [0.004, 5.308, 7.817], [4.579, 2.702, 7.858], [1.552, 7.94, 7.859], [-3.081, 10.648, 7.894], [-1.548, 7.994, 7.894], [-4.616, 7.994, 7.93], [-0.177, 5.103, 9.665], [1.253, 2.612, 9.66], [-0.255, 0.494, 9.681], [-2.786, 4.846, 9.68], [-1.666, 8.244, 9.775], [-2.923, 10.422, 9.773], [0.019, 10.667, 9.852], [-1.219, 2.852, 9.851], [-0.059, 7.038, 10.991], [3.0, 1.762, 10.984], [-4.872, 10.032, 11.078], [-2.979, 6.738, 11.065], [1.206, 4.237, 11.334], [0.677, 1.705, 12.884], [-1.274, 5.023, 12.86], [-3.414, 8.669, 13.046], [-0.016, 8.197, 13.874], [-2.118, 11.868, 13.858], [2.02, 4.706, 14.035], [-4.549, 8.019, 15.481], [-0.427, 0.837, 15.484], [-2.57, 4.518, 15.507], [-2.202, 9.399, 15.407], [1.854, 2.247, 15.448], [-0.206, 5.769, 15.415], [-2.345, 6.962, 16.816], [-4.39, 10.458, 16.828], [-0.4, 3.298, 16.827], [-1.115, 10.056, 18.036], [2.968, 2.824, 18.068], [0.898, 6.418, 18.041], [-5.51, 9.893, 19.349], [-1.491, 2.628, 19.435], [-3.524, 6.22, 19.289], [-3.113, 11.108, 19.76], [0.793, 3.965, 19.414], [-1.285, 7.653, 19.528]]}}, {"contact_face": "(0001)", "contact_strains_percent": [5.4, 5.4], "area_angstrom2": 73.8, "formula": "C72Bi24Pt26Si81", "electron_barrier_eV": 1.0, "hole_barrier_eV": 1.91, "interface_energy_J_per_m2": 0.85, "rough_electron_barrier_at_the_opposite_face_eV": 1.4, "k_mesh": [4, 4, 1], "largest_force_eV_per_angstrom": 0.093, "relaxation_settled": true, "thickest_mixed_layer_angstrom": 0.0, "contact_atoms": 50, "contact_atoms_over_3.6_angstrom_from_the_semiconductors": 35, "structure_from_the_learned_potential": {"lattice_angstrom": [[9.23, 0.0, 0.0], [4.615, 7.993, 0.0], [2.91, -2.602, 38.434]], "species": ["Bi", "Bi", "Bi", "Bi", "Bi", "Bi", "Bi", "Bi", "Pt", "Pt", "Pt", "Pt", "Pt", "Si", "Si", "Si", "Si", "Si", "Si", "Si", "Si", "Si", "C", "C", "C", "C", "C", "C", "C", "C", "C", "Si", "Si", "Si", "Si", "Si", "Si", "Si", "Si", "Si", "C", "C", "C", "C", "C", "C", "C", "C", "C", "Si", "Si", "Si", "Si", "Si", "Si", "Si", "Si", "Si", "C", "C", "C", "C", "C", "C", "C", "C", "C", "Si", "Si", "Si", "Si", "Si", "Si", "Si", "Si", "Si", "C", "C", "C", "C", "C", "C", "C", "C", "C", "Si", "Si", "Si", "Si", "Si", "Si", "Si", "Si", "Si", "C", "C", "C", "C", "C", "C", "C", "C", "C", "Si", "Si", "Si", "Si", "Si", "Si", "Si", "Si", "Si", "C", "C", "C", "C", "C", "C", "C", "C", "C", "Si", "Si", "Si", "Si", "Si", "Si", "Si", "Si", "Si", "C", "C", "C", "C", "C", "C", "C", "C", "C", "Si", "Si", "Si", "Si", "Si", "Si", "Si", "Si", "Si", "C", "C", "C", "C", "C", "C", "C", "C", "C", "Si", "Si", "Si", "Si", "Si", "Si", "Si", "Si", "Si", "Pt", "Pt", "Pt", "Pt", "Pt", "Bi", "Bi", "Bi", "Bi", "Pt", "Pt", "Pt", "Pt", "Bi", "Bi", "Bi", "Bi", "Pt", "Pt", "Pt", "Pt", "Bi", "Bi", "Bi", "Bi", "Pt", "Pt", "Pt", "Pt", "Bi", "Bi", "Bi", "Bi", "Pt", "Pt", "Pt", "Pt"], "cartesian_positions_angstrom": [[6.308, 0.081, -15.562], [4.0, 4.134, -15.55], [8.754, 4.05, -15.455], [6.306, 8.039, -15.38], [6.262, 2.287, -12.993], [9.066, 6.93, -12.983], [2.789, 2.031, -12.967], [12.753, 7.129, -12.973], [9.187, 1.866, -12.836], [4.381, 4.415, -12.781], [10.788, 4.562, -12.766], [6.248, 6.496, -12.798], [8.024, 4.365, -12.729], [9.226, 1.78, -10.499], [6.162, 7.04, -10.482], [4.598, 4.444, -10.446], [10.772, 4.454, -10.451], [7.708, 4.443, -10.421], [6.151, 1.804, -10.343], [9.23, 7.114, -10.323], [12.319, 7.12, -10.329], [3.059, 1.777, -10.318], [1.518, 0.845, -9.821], [9.247, 3.544, -9.783], [6.15, 3.583, -9.756], [7.694, 0.91, -9.762], [3.066, 3.56, -9.75], [10.777, 6.224, -9.754], [4.619, 6.209, -9.751], [4.614, 0.904, -9.745], [7.698, 6.211, -9.744], [1.527, 0.875, -7.902], [9.237, 3.549, -7.891], [6.153, 3.566, -7.87], [3.072, 3.558, -7.866], [4.62, 6.215, -7.868], [7.697, 0.901, -7.869], [7.69, 6.215, -7.864], [10.772, 6.215, -7.859], [4.615, 0.896, -7.848], [1.537, 2.653, -7.261], [7.694, 2.674, -7.252], [7.686, 7.996, -7.254], [13.842, 7.993, -7.251], [9.233, 5.324, -7.251], [10.772, 7.997, -7.249], [4.615, 2.674, -7.245], [3.079, 5.331, -7.241], [6.154, 5.334, -7.237], [0.001, 0.002, -5.353], [1.538, 2.66, -5.36], [3.078, 5.33, -5.348], [3.074, 0.002, -5.354], [4.616, 2.669, -5.349], [6.154, 5.331, -5.347], [6.156, 0.002, -5.349], [7.694, 2.668, -5.354], [9.232, 5.327, -5.354], [7.693, 0.891, -4.721], [9.233, 3.552, -4.722], [10.769, 6.218, -4.72], [1.538, 0.888, -4.72], [3.074, 3.552, -4.721], [4.616, 6.219, -4.718], [4.615, 0.889, -4.722], [6.155, 3.553, -4.718], [7.694, 6.218, -4.721], [7.692, 0.888, -2.831], [9.23, 3.553, -2.831], [10.768, 6.217, -2.831], [1.538, 0.888, -2.831], [3.077, 3.553, -2.831], [4.615, 6.217, -2.831], [4.615, 0.888, -2.831], [6.153, 3.553, -2.831], [7.692, 6.217, -2.831], [6.153, 1.776, -2.204], [7.692, 4.441, -2.204], [9.23, 7.105, -2.204], [9.23, 1.776, -2.204], [10.768, 4.441, -2.204], [12.307, 7.105, -2.204], [3.077, 1.776, -2.204], [4.615, 4.441, -2.204], [6.153, 7.105, -2.204], [6.153, 1.776, -0.317], [7.692, 4.441, -0.317], [9.23, 7.105, -0.317], [9.23, 1.776, -0.317], [10.768, 4.441, -0.317], [12.307, 7.105, -0.317], [3.077, 1.776, -0.317], [4.615, 4.441, -0.317], [6.153, 7.105, -0.317], [0.0, 0.0, 0.307], [1.538, 2.664, 0.307], [3.077, 5.329, 0.307], [3.077, 0.0, 0.307], [4.615, 2.664, 0.307], [6.153, 5.329, 0.307], [6.153, 0.0, 0.307], [7.692, 2.664, 0.307], [9.23, 5.329, 0.307], [0.0, 0.0, 2.2], [1.538, 2.664, 2.2], [3.077, 5.329, 2.2], [3.077, 0.0, 2.2], [4.615, 2.664, 2.2], [6.153, 5.329, 2.2], [6.153, 0.0, 2.2], [7.692, 2.664, 2.2], [9.23, 5.329, 2.2], [6.153, 1.776, 2.831], [7.692, 4.441, 2.831], [9.23, 7.105, 2.831], [9.23, 1.776, 2.831], [10.768, 4.441, 2.831], [12.307, 7.105, 2.831], [3.077, 1.776, 2.831], [4.615, 4.441, 2.831], [6.153, 7.105, 2.831], [6.161, 1.778, 4.716], [7.689, 4.436, 4.708], [9.23, 7.1, 4.694], [9.23, 1.77, 4.718], [10.772, 4.436, 4.708], [12.317, 7.107, 4.723], [3.069, 1.777, 4.716], [4.615, 4.439, 4.732], [6.143, 7.107, 4.723], [7.697, 0.89, 5.38], [9.23, 3.541, 5.323], [10.779, 6.219, 5.312], [1.532, 0.89, 5.381], [3.074, 3.55, 5.369], [4.614, 6.211, 5.398], [4.614, 0.885, 5.301], [6.156, 3.551, 5.368], [7.681, 6.218, 5.311], [4.613, 0.878, 7.154], [7.689, 6.216, 7.176], [10.77, 6.218, 7.178], [9.23, 3.557, 7.194], [6.155, 3.544, 7.263], [3.076, 3.543, 7.265], [7.688, 0.895, 7.285], [1.541, 0.892, 7.286], [4.613, 6.195, 7.313], [9.231, 5.342, 7.715], [10.746, 7.986, 7.821], [7.711, 7.983, 7.825], [4.616, 2.626, 7.847], [4.613, 7.982, 7.93], [10.755, 2.68, 7.909], [7.704, 2.682, 7.91], [6.187, 5.322, 7.914], [12.271, 5.321, 7.916], [9.226, 5.26, 9.582], [5.81, 0.0, 9.677], [8.044, 7.938, 9.679], [4.636, 2.209, 9.689], [10.6, 3.035, 9.766], [7.872, 3.053, 9.766], [4.611, 7.935, 9.798], [6.612, 5.3, 9.775], [11.843, 5.29, 9.778], [12.045, 7.196, 11.094], [3.241, 3.467, 11.088], [6.4, 7.195, 11.105], [6.003, 3.488, 11.1], [9.228, 1.8, 11.156], [9.207, 5.359, 12.62], [4.607, 5.701, 12.881], [2.292, 1.433, 12.942], [6.941, 1.427, 12.951], [4.62, 2.994, 13.59], [7.107, 6.749, 13.848], [11.318, 6.734, 13.81], [9.23, 2.772, 13.901], [9.261, 0.172, 15.433], [11.492, 4.156, 15.24], [4.619, 0.047, 15.326], [6.983, 4.16, 15.252], [9.253, 2.83, 16.64], [11.566, 6.787, 16.524], [4.626, 2.769, 16.342], [6.944, 6.783, 16.588], [2.326, 1.487, 17.92], [4.624, 5.443, 17.888], [6.925, 1.487, 17.912], [9.25, 5.468, 17.92], [9.227, 2.785, 19.314], [11.575, 6.819, 19.186], [4.621, 2.809, 19.07], [6.906, 6.822, 19.262], [9.247, 0.125, 20.575], [11.548, 4.151, 20.583], [4.634, 0.122, 20.527], [6.932, 4.161, 20.574], [9.286, 2.818, 22.04], [11.502, 6.805, 21.922], [4.628, 2.804, 21.838], [6.984, 6.8, 22.024]]}, "structure_relaxed_in_r2scan": {"lattice_angstrom": [[9.23, 0.0, 0.0], [4.615, 7.993, 0.0], [2.868, -2.533, 38.412]], "species": ["Bi", "Bi", "Bi", "Bi", "Bi", "Bi", "Bi", "Bi", "Pt", "Pt", "Pt", "Pt", "Pt", "Si", "Si", "Si", "Si", "Si", "Si", "Si", "Si", "Si", "C", "C", "C", "C", "C", "C", "C", "C", "C", "Si", "Si", "Si", "Si", "Si", "Si", "Si", "Si", "Si", "C", "C", "C", "C", "C", "C", "C", "C", "C", "Si", "Si", "Si", "Si", "Si", "Si", "Si", "Si", "Si", "C", "C", "C", "C", "C", "C", "C", "C", "C", "Si", "Si", "Si", "Si", "Si", "Si", "Si", "Si", "Si", "C", "C", "C", "C", "C", "C", "C", "C", "C", "Si", "Si", "Si", "Si", "Si", "Si", "Si", "Si", "Si", "C", "C", "C", "C", "C", "C", "C", "C", "C", "Si", "Si", "Si", "Si", "Si", "Si", "Si", "Si", "Si", "C", "C", "C", "C", "C", "C", "C", "C", "C", "Si", "Si", "Si", "Si", "Si", "Si", "Si", "Si", "Si", "C", "C", "C", "C", "C", "C", "C", "C", "C", "Si", "Si", "Si", "Si", "Si", "Si", "Si", "Si", "Si", "C", "C", "C", "C", "C", "C", "C", "C", "C", "Si", "Si", "Si", "Si", "Si", "Si", "Si", "Si", "Si", "Pt", "Pt", "Pt", "Pt", "Pt", "Bi", "Bi", "Bi", "Bi", "Pt", "Pt", "Pt", "Pt", "Bi", "Bi", "Bi", "Bi", "Pt", "Pt", "Pt", "Pt", "Bi", "Bi", "Bi", "Bi", "Pt", "Pt", "Pt", "Pt", "Bi", "Bi", "Bi", "Bi", "Pt", "Pt", "Pt", "Pt"], "cartesian_positions_angstrom": [[6.419, 0.044, -15.589], [4.058, 4.12, -15.568], [8.814, 4.016, -15.452], [6.368, 8.002, -15.393], [6.236, 2.329, -13.009], [8.998, 6.969, -12.975], [2.704, 2.105, -12.99], [12.775, 7.1, -12.96], [9.139, 1.854, -12.81], [4.38, 4.4, -12.783], [10.786, 4.638, -12.769], [6.249, 6.43, -12.753], [8.054, 4.356, -12.7], [9.223, 1.778, -10.475], [6.159, 7.04, -10.459], [4.601, 4.44, -10.441], [10.772, 4.457, -10.445], [7.706, 4.446, -10.405], [6.15, 1.809, -10.358], [9.226, 7.112, -10.324], [12.316, 7.122, -10.324], [3.051, 1.779, -10.334], [1.517, 0.844, -9.811], [9.248, 3.545, -9.779], [6.153, 3.582, -9.748], [7.69, 0.912, -9.762], [3.064, 3.559, -9.752], [10.774, 6.223, -9.758], [4.614, 6.208, -9.743], [4.607, 0.907, -9.758], [7.696, 6.211, -9.729], [1.524, 0.874, -7.896], [9.238, 3.547, -7.887], [6.153, 3.569, -7.87], [3.07, 3.556, -7.873], [4.616, 6.214, -7.865], [7.693, 0.902, -7.872], [7.689, 6.214, -7.856], [10.771, 6.216, -7.865], [4.612, 0.899, -7.86], [1.538, 2.653, -7.251], [7.693, 2.674, -7.245], [7.686, 7.998, -7.25], [13.838, 7.993, -7.244], [9.234, 5.324, -7.244], [10.768, 7.999, -7.248], [4.613, 2.674, -7.242], [3.075, 5.329, -7.236], [6.151, 5.335, -7.226], [-0.002, 0.002, -5.352], [1.537, 2.66, -5.356], [3.074, 5.33, -5.348], [3.073, 0.003, -5.356], [4.615, 2.667, -5.352], [6.154, 5.332, -5.344], [6.153, 0.004, -5.353], [7.691, 2.669, -5.354], [9.231, 5.327, -5.352], [7.691, 0.891, -4.718], [9.23, 3.552, -4.718], [10.766, 6.222, -4.717], [1.537, 0.887, -4.715], [3.076, 3.553, -4.717], [4.614, 6.218, -4.714], [4.613, 0.889, -4.719], [6.152, 3.554, -4.713], [7.695, 6.22, -4.716], [7.692, 0.888, -2.831], [9.23, 3.553, -2.831], [10.768, 6.217, -2.831], [1.538, 0.888, -2.831], [3.077, 3.553, -2.831], [4.615, 6.217, -2.831], [4.615, 0.888, -2.831], [6.153, 3.553, -2.831], [7.692, 6.217, -2.831], [6.153, 1.776, -2.204], [7.692, 4.441, -2.204], [9.23, 7.105, -2.204], [9.23, 1.776, -2.204], [10.768, 4.441, -2.204], [12.307, 7.105, -2.204], [3.077, 1.776, -2.204], [4.615, 4.441, -2.204], [6.153, 7.105, -2.204], [6.153, 1.776, -0.317], [7.692, 4.441, -0.317], [9.23, 7.105, -0.317], [9.23, 1.776, -0.317], [10.768, 4.441, -0.317], [12.307, 7.105, -0.317], [3.077, 1.776, -0.317], [4.615, 4.441, -0.317], [6.153, 7.105, -0.317], [0.0, 0.0, 0.307], [1.538, 2.664, 0.307], [3.077, 5.329, 0.307], [3.077, 0.0, 0.307], [4.615, 2.664, 0.307], [6.153, 5.329, 0.307], [6.153, 0.0, 0.307], [7.692, 2.664, 0.307], [9.23, 5.329, 0.307], [0.0, 0.0, 2.2], [1.538, 2.664, 2.2], [3.077, 5.329, 2.2], [3.077, 0.0, 2.2], [4.615, 2.664, 2.2], [6.153, 5.329, 2.2], [6.153, 0.0, 2.2], [7.692, 2.664, 2.2], [9.23, 5.329, 2.2], [6.153, 1.776, 2.831], [7.692, 4.441, 2.831], [9.23, 7.105, 2.831], [9.23, 1.776, 2.831], [10.768, 4.441, 2.831], [12.307, 7.105, 2.831], [3.077, 1.776, 2.831], [4.615, 4.441, 2.831], [6.153, 7.105, 2.831], [6.161, 1.778, 4.721], [7.689, 4.439, 4.71], [9.231, 7.101, 4.702], [9.231, 1.767, 4.722], [10.773, 4.44, 4.712], [12.315, 7.106, 4.729], [3.066, 1.779, 4.721], [4.613, 4.443, 4.735], [6.142, 7.106, 4.728], [7.697, 0.888, 5.377], [9.231, 3.544, 5.312], [10.777, 6.22, 5.318], [1.533, 0.886, 5.381], [3.073, 3.553, 5.367], [4.613, 6.212, 5.402], [4.612, 0.888, 5.303], [6.156, 3.555, 5.358], [7.683, 6.22, 5.31], [4.612, 0.882, 7.161], [7.697, 6.221, 7.178], [10.764, 6.225, 7.192], [9.228, 3.558, 7.18], [6.16, 3.55, 7.254], [3.074, 3.548, 7.268], [7.685, 0.893, 7.29], [1.539, 0.886, 7.296], [4.61, 6.202, 7.326], [9.231, 5.338, 7.728], [10.741, 7.991, 7.829], [7.713, 7.985, 7.838], [4.621, 2.641, 7.843], [4.61, 7.988, 7.94], [10.749, 2.68, 7.887], [7.704, 2.683, 7.888], [6.19, 5.325, 7.899], [12.267, 5.32, 7.916], [9.21, 5.203, 9.614], [5.819, 0.097, 9.704], [8.052, 7.898, 9.704], [4.705, 2.257, 9.69], [10.586, 3.019, 9.744], [7.883, 3.055, 9.745], [4.59, 7.962, 9.814], [6.62, 5.317, 9.752], [11.858, 5.281, 9.787], [12.041, 7.185, 11.096], [3.231, 3.419, 11.071], [6.359, 7.172, 11.11], [6.034, 3.533, 11.112], [9.221, 1.826, 11.175], [9.232, 5.342, 12.65], [4.601, 5.704, 12.919], [2.284, 1.389, 12.976], [6.947, 1.411, 12.984], [4.632, 2.991, 13.508], [7.131, 6.708, 13.856], [11.337, 6.723, 13.834], [9.248, 2.767, 13.912], [9.217, 0.148, 15.424], [11.474, 4.159, 15.242], [4.612, 0.024, 15.327], [6.982, 4.155, 15.266], [9.209, 2.852, 16.624], [11.515, 6.772, 16.555], [4.576, 2.74, 16.275], [6.921, 6.77, 16.582], [2.318, 1.486, 17.863], [4.634, 5.431, 17.883], [6.942, 1.464, 17.919], [9.254, 5.466, 17.914], [9.229, 2.784, 19.289], [11.644, 6.797, 19.216], [4.6, 2.78, 19.01], [6.866, 6.807, 19.248], [9.264, 0.168, 20.509], [11.558, 4.125, 20.51], [4.64, 0.142, 20.463], [6.935, 4.159, 20.479], [9.309, 2.851, 22.003], [11.505, 6.838, 21.911], [4.645, 2.824, 21.772], [7.043, 6.848, 21.985]]}}], "notes_on_the_results": {"notes": ["the search could add or remove atoms at the chemical potentials given, as if from a reservoir, and the interface energy includes what that gained; had the two crystals been their only source, with pure elements left over, the same cells would give 1.30 J/m², or less if those elements reacted in turn"]}, "run_times": ["structure search with the learned potential PET-MAD, 3 runs (131 to 203 atoms): 386 to 657 s each on 16 vCPUs (AMD EPYC).", "r²SCAN relaxation in our DFT code, 3 runs (131 to 203 atoms): 147 to 476 s each on 16 vCPUs (Intel Xeon).", "r²SCAN single point in our DFT code (131 atoms): 752 s on 16 vCPUs (Intel Xeon).", "r²SCAN single point in our DFT code, 2 runs (179 to 203 atoms): 296 to 469 s each on 16 vCPUs (Intel Xeon)."]}